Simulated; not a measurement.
{"formula": "Ag6SbAsS6", "space_group": "R3", "property": "phonon spectrum", "method": {"name": "harmonic phonons by finite displacements in r²SCAN", "program": "The DFT code for the forces and phonopy 4.13 for the dynamical matrices, with our own scripts for the force constants, their interpolation and the sums", "known_error": "In our tests of r²SCAN on insulators without moments, the highest optical frequency at Γ, without any longitudinal shift, was typically 1.3% from the measured one (91 crystals) and the entropy at 298 K 1.2% (62), with nine in ten within about 6 and 4%, but one soft polar mode was 30% too low. Those tests had phonopy's usual interpolation, and not this one, which hasn't been tested against measurement. It's least sure for the softest sound waves, which it can make too stiff or too soft, and so for the displacements, above all in layers, chains or molecules."}, "notes": ["The force constants are from frozen waves at 4 distinct wavevectors, on a superlattice that is at least 13 Å across.", "The LO–TO splitting is from Born charges and ε∞ found by perturbation theory with r²SCAN.", "The optical frequencies at Γ are without the shift of the longitudinal modes.", "The sums over the modes are given whether or not the crystal survives to each temperature, and leave out anharmonicity and thermal expansion.", "An instability between the calculated wavevectors could be missed, as could a weak one to a uniform strain.", "The Debye temperature is that of a Debye spectrum with the same mean frequency, and can lie far from the usual one, which rests on the sound waves.", "Wavevectors q are in the reciprocal axes of the conventional cell. After ≡ comes the shortest equivalent one.", "The values leave out spin–orbit coupling.", "The remaining notes are on the crystal's structure and ground state.", "r²SCAN puts Cu's and Ag's filled d levels too high, so such a compound's gap is typically 0.6 to 1.1 eV too narrow, and can close."], "structure": {"cell": {"a": 10.862, "c": 9.166}, "sites": [["Ag", "9b", 0.027, 0.6111, 0], ["Ag", "9b", 0.0453, 0.4046, 0.4709], ["Sb", "3a", 0, 0, 0.1154], ["As", "3a", 0, 0, 0.6011], ["S", "9b", 0.2137, 0.1028, 0.4823], ["S", "9b", 0.2098, 0.7704, 0.648]], "relaxed_in": "r²SCAN", "starting_structure": "a calculated one from the Materials Project"}, "values": {"has_imaginary_modes": false, "highest_frequency_cm-1": 360, "optical_frequencies_at_gamma_cm-1": [23, 23, 26, 29, 29, 34, 40, 42, 42, 47, 47, 47, 57, 64, 64, 93, 93, 114, 114, 119, 147, 189, 224, 224, 231, 231, 233, 248, 248, 258, 270, 270, 275, 309, 309, 325, 325, 330, 359], "highest_longitudinal_frequency_at_gamma_cm-1": 360, "frequencies_at_zone_boundary_cm-1": {"q = (0, 1/2, 1) ≡ (1/2, 1/2, 0)": [18, 23, 25, 27, 28, 28, 33, 34, 38, 40, 41, 45, 48, 51, 58, 63, 65, 75, 89, 93, 107, 109, 116, 131, 204, 210, 222, 227, 232, 242, 249, 253, 257, 267, 270, 280, 306, 311, 320, 328, 336, 358], "q = (1/2, 0, 1/2)": [20, 20, 25, 26, 27, 29, 31, 34, 36, 37, 39, 42, 45, 49, 53, 57, 64, 70, 90, 102, 105, 112, 118, 138, 210, 213, 214, 222, 236, 243, 248, 253, 260, 265, 276, 279, 308, 312, 323, 327, 336, 359], "q = (0, 0, 3/2) ≡ (0, 1, 1/2)": [22, 22, 24, 24, 24, 28, 36, 37, 37, 43, 43, 49, 54, 54, 62, 62, 69, 83, 94, 97, 97, 112, 112, 113, 212, 212, 215, 215, 241, 243, 253, 255, 255, 268, 268, 276, 309, 309, 324, 324, 335, 357]}, "dispersion_cm-1": {"(ζ, 0, 0)": {"ζ = 0": [0, 0, 0, 23, 26, 27, 29, 29, 33, 40, 42, 43, 47, 47, 49, 57, 64, 64, 93, 94, 114, 115, 119, 147, 189, 224, 224, 231, 232, 233, 248, 258, 258, 270, 272, 275, 309, 318, 325, 330, 335, 359], "ζ = 3/4*": [18, 20, 24, 26, 28, 30, 32, 35, 36, 39, 42, 45, 50, 53, 58, 62, 64, 72, 89, 97, 104, 111, 117, 129, 206, 208, 224, 227, 231, 237, 248, 255, 259, 265, 273, 280, 308, 310, 323, 327, 336, 358], "ζ = 3/2": [18, 23, 25, 27, 28, 28, 33, 34, 38, 40, 41, 45, 48, 51, 58, 63, 65, 75, 89, 93, 107, 109, 116, 131, 204, 210, 222, 227, 232, 242, 249, 253, 257, 267, 270, 280, 306, 311, 320, 328, 336, 358]}, "(ζ, ζ, 0)": {"ζ = 0": [0, 0, 0, 23, 26, 27, 29, 29, 33, 40, 42, 43, 47, 47, 49, 57, 64, 64, 93, 94, 114, 115, 119, 147, 189, 224, 224, 231, 232, 233, 248, 258, 258, 270, 272, 275, 309, 318, 325, 330, 335, 359], "ζ = 1/3*": [17, 19, 25, 27, 28, 30, 32, 33, 36, 40, 41, 45, 47, 52, 55, 61, 62, 69, 93, 94, 108, 112, 115, 136, 204, 211, 220, 226, 233, 242, 250, 253, 260, 265, 270, 280, 308, 311, 322, 329, 336, 358], "ζ = 1/2": [18, 23, 25, 27, 28, 28, 33, 34, 38, 40, 41, 45, 48, 51, 58, 63, 65, 75, 89, 93, 107, 109, 116, 131, 204, 210, 222, 227, 232, 242, 249, 253, 257, 267, 270, 280, 306, 311, 320, 328, 336, 358]}, "(0, 0, ζ)": {"ζ = 0": [0, 0, 0, 23, 23, 27, 29, 29, 37, 42, 42, 42, 47, 47, 50, 57, 64, 64, 93, 93, 114, 114, 119, 147, 189, 224, 224, 231, 231, 233, 248, 248, 260, 270, 270, 280, 309, 309, 325, 325, 335, 360], "ζ = 3/4*": [20, 21, 24, 28, 30, 30, 32, 33, 36, 41, 41, 42, 50, 50, 57, 61, 61, 66, 85, 97, 107, 111, 122, 131, 207, 210, 216, 231, 235, 239, 243, 250, 261, 267, 275, 280, 308, 311, 324, 326, 335, 359], "ζ = 3/2": [22, 22, 24, 24, 24, 28, 36, 37, 37, 43, 43, 49, 54, 54, 62, 62, 69, 83, 94, 97, 97, 112, 112, 113, 212, 212, 215, 215, 241, 243, 253, 255, 255, 268, 268, 276, 309, 309, 324, 324, 335, 357]}}, "density_of_states": {"bin_width_cm-1": 20, "percent_of_modes": [3, 21, 13, 6, 4, 8, 2, 0, 0, 0, 6, 6, 9, 7, 0, 5, 7, 2, 0]}, "mean_frequency_cm-1": 149, "mean_frequency_by_element_cm-1": {"Ag": 65, "Sb": 116, "As": 162, "S": 236}, "debye_temperature_of_the_mean_frequency_K": 286, "widest_gap_cm-1": 42, "branch_groups": [{"branches": 24, "range_cm-1": [0, 147], "kinetic_energy_percent": {"Ag": 68, "S": 13, "Sb": 10}}, {"branches": 12, "range_cm-1": [189, 281], "kinetic_energy_percent": {"S": 84, "Ag": 13}}, {"branches": 5, "range_cm-1": [306, 337], "kinetic_energy_percent": {"S": 81}}, {"branches": 1, "range_cm-1": [357, 360], "kinetic_energy_percent": {"S": 80, "As": 19}}], "zero_point_energy_meV_per_atom": 27.7, "vibrational_free_energy_meV_per_atom": {"50 K": 25, "100 K": 17, "200 K": -13, "298 K": -53, "600 K": -219, "1000 K": -499}, "vibrational_entropy_J_per_K_mol_atoms": {"50 K": 11.4, "100 K": 21.2, "200 K": 34.7, "298 K": 43.8, "600 K": 60.6, "1000 K": 73.2}, "isochoric_heat_capacity_J_per_K_mol_atoms": {"50 K": 11.5, "100 K": 16.8, "200 K": 21.8, "298 K": 23.4, "600 K": 24.5, "1000 K": 24.8}, "isochoric_specific_heat_at_298_K_J_per_g_K": 0.316, "mean_on_site_force_constant_N_per_m": {"Ag": 56, "Sb": 149, "As": 164, "S": 119}, "rms_displacement_along_one_axis_at_298_K_Å": {"Ag": 0.242, "Sb": 0.143, "As": 0.14, "S": 0.154}, "rms_displacement_along_one_axis_at_0_K_Å": {"Ag": 0.064, "Sb": 0.044, "As": 0.048, "S": 0.058}, "rms_displacement_by_axis_at_298_K_Å": {"Ag": {"c": 0.243, "perpendicular to c": 0.241}, "Sb": {"c": 0.142, "perpendicular to c": 0.143}, "As": {"c": 0.135, "perpendicular to c": 0.142}, "S": {"c": 0.176, "perpendicular to c": 0.141}}}, "ground_state": {"method": "r²SCAN", "program": "dft", "energy_above_hull_meV_per_atom": 7, "magnetic_order": "none"}, "notes_on_the_results": {"notes": ["For the interpolation, each force constant, apart from the dipoles' part, which is summed by Ewald's method, is shared among its pair's periodic images, with weights that fall as the seventh power of their distance, and the shares are then adjusted to meet Born and Huang's conditions of rotational invariance and zero stress. That leaves the modes at the superlattice's own wavevectors as they were calculated.", "The zone's boundary is listed only where a wave doubles the cell. The softest mode there has 89% of its kinetic energy on Ag. Ag moves furthest.", "The dispersion's lines are in the reciprocal axes of the conventional cell, and run from Γ up to the wave that doubles the primitive cell. A point with * is interpolated, which is least sure for the lowest branches, and can make a real mode imaginary, or an imaginary one real. At ζ = 0 the longitudinal modes have their shift for that direction."]}, "run_times": {"this_property": ["r²SCAN single point (14 atoms, 128 k-points): 31 s on 4 vCPUs (AMD EPYC).", "r²SCAN single point, 126 runs: from 14 s (14 atoms, 128 k-points) to 67 s (28 atoms, 64 k-points) on 16 vCPUs (AMD EPYC), summing to 69 min.", "r²SCAN DFPT permittivity and Born charges with their ground state (14 atoms, 54 k-points, further k-points of its own for the field's response): 25 s on 16 vCPUs (AMD EPYC).", "phonopy, phonon spectrum and thermal properties from given force constants (14 atoms): 3 s on 4 vCPUs (AMD EPYC).", "phonopy, phonon spectrum and thermal properties from given force constants (14 atoms): 15 s on 1 vCPU (Intel Xeon).", "phonopy, phonon density of states from given force constants (14 atoms): 4 s on 1 vCPU (Intel Xeon).", "phonopy, phonon dispersion from given force constants (14 atoms): 1 s on 1 vCPU (Intel Xeon).", "Together these used 19 vCPU-hours."]}}